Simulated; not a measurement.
{"formula": "Tm2Fe17C3", "space_group": "R-3m", "property": "magnetic ground state among collinear orders", "method": {"name": "r²SCAN", "program": "our DFT code", "known_error": "On metals of V to Ni other than oxides and halides in our tests, it told rightly whether a magnet has a net moment or is an antiferromagnet in 82 of 96, made strong magnets' net moments 14% too large on average, and gave moments to 13 of 22 that have no magnetic order. Its competing phases and elements may have used any of our builds. Put on one zero, their energies agreed within 0.13 meV per atom in nine of ten, but about one magnetic run in fifty ended in another state."}, "notes": ["The moments are spins alone, and a site's is that within a sphere whose radius is about 0.4 of its atom's shortest bond.", "A label such as Fe1 counts that element's sites, in the structure's order.", "The polarisation is averaged over about 0.1 eV.", "Moments that are too large can reverse the polarisation's sign, as they do in iron.", "Tm is calculated as trivalent, with its 4f electrons held in the core, so their moment and levels are left out. Its PAW file is pslibrary's, regenerated with an added f projector that was set by agreement with VASP.", "r²SCAN puts the magnetic metals Cr, Fe and Co too low in energy beside many of their compounds, so one that has been made can seem unstable, most of all where that element is among its competing phases.", "In our tests r²SCAN made most magnetic metals' net moments too large, a few by over half. A weak moment can be several times too large, and even a large one may not be real."], "caution": "Some of these results are doubtful; see the notes after them.", "values": {"magnetic_order_without_4f_moments": "ferromagnetic", "kind_of_order_is_decided_in_this_method": true, "net_moment_without_4f_moments_μB_per_formula_unit": 41.8, "magnetisation_without_4f_moments_T": 1.8, "site_moments_without_4f_moments_μB": {"Tm": -0.11, "Fe1": 3.0, "Fe2": 2.84, "Fe3": 2.32, "Fe4": 2.51, "C": -0.13}, "spin_polarisation_at_fermi_level_percent_without_4f_moments": 39, "list_of_orders": [{"order": "parallel spins", "energy_meV_per_magnetic_atom": 0}, {"order": "spins opposed in none of the Fe1–Fe1 pairs at 2.42 Å, none of the Fe2–Fe3 pairs at 2.45 Å, none of the Fe2–Fe4 pairs at 2.48 Å and all of the Fe1–Fe2 pairs at 2.65 Å", "energy_meV_per_magnetic_atom": 149}, {"order": "spins opposed in all of the Fe1–Fe1 pairs at 2.42 Å, half of the Fe2–Fe3 pairs at 2.45 Å, none of the Fe2–Fe4 pairs at 2.48 Å and none of the Fe1–Fe2 pairs at 2.65 Å", "energy_meV_per_magnetic_atom": 162}]}, "structure": {"cell": {"a": 8.657, "c": 12.53}, "sites": [["Tm", "6c", 0, 0, 0.3404], ["Fe", "6c", 0, 0, 0.0967], ["Fe", "9d", 0.5, 0, 0.5], ["Fe", "18f", 0.2832, 0, 0], ["Fe", "18h", 0.1634, 0.8366, 0.1798], ["C", "9e", 0.5, 0, 0]], "relaxed_in": "r²SCAN", "starting_structure": "a calculated one from the Materials Project"}, "ground_state": {"method": "r²SCAN", "program": "our DFT code", "energy_above_hull_meV_per_atom": 50}, "notes_on_the_results": {"notes": ["By their coarse meshes of k-points, the list's energies can be several meV off.", "This is the lowest state found from 20 collinear starts. The list's distances and energies, per Fe, are from rougher runs with fewer k-points, on the structure relaxed from parallel spins. With the two compared states relaxed and with the full k-points, the best other state lies 141 meV per Fe higher. The list leaves out further states, from +197 up."]}}